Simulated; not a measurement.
{"material": "amorphous SiO₂/largely crystalline HfO₂ with an oxide layer of 75% Zr and 25% Ga", "family": "dipole layers between amorphous silica and largely crystalline hafnia", "design": {"dopant": "Ga", "codopant": "Zr", "share": 75}, "added_cations_1e14_per_cm2": {"Ga": 1.81, "Zr": 5.44}, "method": "Learned potentials made this structure. NEP89 quenched the two films, and PET-MAD relaxed them, and then, with every mass set to 25 u, melted the middle of the stack at 5000 K, held it at 3200 K for 4.5 ps, cooled it to 1400 K in 9 ps and then to 100 K, and relaxed it. r²SCAN at 500 eV (PAW, Γ point, dipole correction) then relaxed it for up to 12 steps, towards 0.12 eV/Å. Atoms tagged 0 stayed where the potentials put them, and those tagged 2 moved as one body. The undoped stacks' and crystalline oxides' values were calculated beforehand in the DFT code, with the same PAW files. A threshold shift is the vacuum step of a blank, which is the same stack with a layer of HfO₂, less this stack's.", "check_against_measurements": "This method missed its check: for six elements, differences between mean shifts were 0.32 V off, where 0.25 was allowed and predicting no change gives 0.44. That supports a large change's direction, and not its size. The other quantities are unchecked. No measured shift was compared for Ga. No measured shift was compared for Zr.", "limits": "There is no silicon channel, gate metal or fixed charge, and the layer was put at the interface by hand. The potentials have no explicit long-range electrostatics. PET-MAD's energies favour large dipoles more than r²SCAN's do, so it probably exaggerates differences between layers. The slab's free faces can set its gap. The melt's height is fixed by an assumed volume for each oxide, which the added thickness mostly repeats.", "note": "This is one small glass. Its step scatters from glass to glass by 0.6 to 1.2 V, depending on the layer, so only the mean of many is a prediction. A state's shares are as the DFT code divides it among the atoms, and another division would give other shares.", "zero_of_the_shifts": "The blank only adds HfO₂ to HfO₂, which should shift nothing, yet its vacuum step lies 0.26 ± 0.05 V from that of the stack with no layer, for an unknown cause. So the zero of these shifts is unsure by about that much, and those from the blank were mostly more negative than the measured ones. This layer's mean shift is negative from the blank and positive from the stack with no layer, so the calculation doesn't show which way it moves a threshold.", "threshold_shift_of_all_cells_V": {"mean": -0.152, "standard_error": 0.068, "cells": 128, "mean_from_the_stack_with_no_layer": 0.113}, "r2SCAN": {"vacuum_step_hafnia_less_silica_eV": -2.242, "slab_gap_eV": 3.396, "highest_filled_state_shares": {"O": 0.95, "Si": 0.04, "Hf": 0.0, "Zr": 0.01, "Ga": 0.0}, "lowest_empty_state_shares": {"O": 0.32, "Si": 0.01, "Hf": 0.15, "Zr": 0.52, "Ga": 0.0}, "threshold_shift_V": 0.654, "largest_force_left_eV_per_angstrom": 0.343, "dopants": {"Ga": {"effective_coordination_number": 3.83, "oxygen_bond_angstrom": 1.87, "share_of_its_oxygens_on_Si": 0.25, "share_of_its_oxygens_on_Hf": 0.62}, "Zr": {"effective_coordination_number": 5.11, "oxygen_bond_angstrom": 2.081, "share_of_its_oxygens_on_Si": 0.55, "share_of_its_oxygens_on_Hf": 0.58}}, "Si_O_Si_bridges": 39, "oxygens_on_one_Si": 19, "O_O_bonds": 0}, "structure_from_the_learned_potentials": {"cell_angstrom": [10.5, 10.5, 29.0], "elements": "O Si O O Si O O O O O O O Si Si O O Si Si O O Si O O O O O O Si Si O Si Si O Si Si Si O Si O O O Si Si O O O O O Si Si O O Si Si O O O O O O Si O O O O Si O O O O Si O O O O Hf O O Hf O O O O O O O Hf O O O O O O Hf O O O O Hf O O O Hf Hf O O Hf Hf O O O O O O O O Hf O Hf O Hf Hf O Hf O Hf O Hf O Hf Hf O Hf O O Hf O Hf Hf O O Hf O Hf O Zr Zr Ga Zr O Zr O O O O O O O Ga O O Zr O O Zr O O", "tags": "11101010001001110000010010011111101100010101111100010010000101001011001012222211221111222121212211221211112221111112122212222121211121212221121111111111111111111111111", "positions_angstrom": [[2.265, 5.555, 10.185], [2.683, 4.135, 16.181], [8.872, 1.626, 12.351], [10.174, 3.996, 5.23], [5.25, 2.773, 11.307], [6.128, 1.006, 5.708], [5.663, 1.762, 10.106], [4.032, 7.667, 8.331], [0.287, 7.834, 7.546], [8.171, 8.088, 7.895], [2.517, 9.683, 12.824], [9.475, 1.37, 5.621], [5.433, 10.312, 6.602], [3.053, 4.241, 9.573], [9.82, 8.176, 9.779], [6.702, 9.476, 17.62], [9.619, 8.668, 8.296], [2.504, 10.096, 6.864], [2.319, 4.42, 5.608], [2.261, 8.677, 6.062], [0.765, 8.012, 6.001], [6.848, 7.105, 9.988], [1.303, 0.606, 6.491], [10.314, 9.224, 5.39], [9.259, 5.97, 18.22], [5.412, 8.695, 6.284], [7.575, 3.194, 5.532], [2.03, 6.784, 11.265], [1.273, 9.832, 13.852], [4.3, 3.908, 10.574], [6.797, 7.558, 11.592], [9.154, 0.839, 10.928], [10.145, 4.167, 9.841], [4.936, 7.294, 7.027], [8.236, 1.909, 16.4], [0.569, 3.045, 10.564], [6.409, 2.52, 7.834], [6.594, 1.3, 8.895], [6.242, 6.45, 7.474], [10.45, 1.574, 10.289], [8.523, 5.543, 8.454], [9.766, 8.257, 11.379], [10.264, 0.127, 6.275], [7.98, 0.883, 9.764], [0.564, 3.367, 12.165], [4.334, 9.773, 10.155], [5.952, 8.902, 12.053], [4.392, 9.192, 18.12], [9.132, 2.937, 5.938], [0.816, 5.0, 5.862], [6.099, 10.469, 8.085], [8.383, 7.686, 12.0], [6.217, 2.586, 6.209], [9.75, 4.507, 8.328], [0.53, 7.28, 11.798], [9.269, 3.171, 7.542], [0.504, 5.069, 7.46], [4.152, 6.164, 6.15], [0.719, 6.55, 5.298], [0.976, 0.949, 14.073], [3.755, 4.588, 6.381], [2.486, 8.075, 10.421], [2.544, 9.824, 8.456], [3.454, 4.271, 7.945], [9.685, 9.894, 11.498], [7.463, 6.754, 8.467], [4.511, 1.636, 12.272], [6.476, 3.504, 12.044], [3.888, 0.28, 6.461], [4.923, 3.544, 5.882], [3.385, 8.778, 9.318], [9.679, 10.195, 7.738], [3.872, 0.564, 20.176], [2.759, 2.37, 21.75], [0.034, 2.361, 21.945], [4.164, 7.611, 22.24], [2.792, 0.613, 23.701], [8.043, 0.613, 23.702], [8.922, 5.859, 15.954], [2.986, 6.52, 12.543], [0.027, 5.858, 21.949], [8.037, 4.112, 23.716], [9.233, 0.648, 20.002], [3.732, 4.181, 20.115], [8.956, 2.349, 17.866], [4.125, 3.409, 16.288], [9.41, 4.108, 22.24], [2.788, 4.11, 23.711], [0.353, 0.606, 23.76], [2.913, 0.926, 17.954], [2.751, 5.856, 21.753], [4.784, 7.605, 15.587], [8.001, 5.856, 21.755], [7.95, 5.817, 19.675], [8.01, 2.372, 21.755], [0.034, 9.356, 21.941], [6.846, 7.454, 19.161], [3.796, 7.582, 20.169], [1.501, 2.361, 23.333], [8.04, 7.609, 23.706], [2.28, 7.798, 17.969], [5.599, 7.616, 23.77], [3.375, 8.685, 16.466], [0.166, 7.653, 18.481], [2.296, 4.342, 17.797], [9.266, 4.051, 20.077], [4.164, 4.112, 22.24], [6.752, 2.364, 23.337], [5.28, 9.36, 21.948], [4.152, 0.106, 15.977], [1.011, 9.556, 19.33], [7.073, 5.527, 16.868], [9.248, 7.658, 20.129], [2.804, 5.5, 15.322], [6.097, 6.411, 12.534], [0.349, 7.609, 23.765], [5.261, 0.613, 17.716], [5.603, 0.612, 23.763], [9.415, 7.607, 22.237], [5.596, 4.112, 23.769], [7.839, 9.384, 19.399], [4.169, 0.614, 22.236], [2.788, 7.609, 23.708], [6.747, 5.861, 23.34], [5.285, 2.365, 21.947], [7.846, 2.354, 19.632], [5.277, 5.864, 21.954], [2.953, 9.324, 19.61], [2.758, 9.359, 21.752], [6.248, 7.477, 17.188], [3.098, 5.897, 19.294], [0.442, 0.474, 16.892], [1.5, 9.356, 23.332], [1.963, 9.501, 15.332], [8.01, 9.359, 21.753], [3.046, 2.339, 19.528], [0.346, 4.108, 23.766], [9.42, 0.608, 22.235], [6.75, 9.361, 23.334], [6.65, 2.158, 16.807], [1.06, 5.918, 19.301], [1.496, 5.856, 23.337], [6.724, 0.691, 19.423], [2.16, 1.065, 16.08], [7.85, 7.766, 15.888], [4.249, 6.178, 14.062], [10.104, 2.418, 13.639], [0.149, 0.655, 18.721], [5.608, 4.075, 17.424], [8.354, 0.38, 15.912], [0.172, 4.212, 18.378], [4.872, 2.451, 18.571], [10.383, 7.436, 16.456], [10.343, 9.105, 14.032], [9.288, 9.209, 18.034], [8.413, 5.228, 14.15], [1.998, 3.025, 9.797], [1.008, 2.345, 19.126], [6.876, 4.82, 13.248], [10.332, 4.546, 16.502], [6.827, 4.124, 19.261], [4.359, 10.172, 12.019], [4.715, 5.915, 17.935], [1.744, 2.956, 15.556], [9.346, 9.174, 15.878], [5.451, 4.759, 14.443], [8.849, 2.757, 15.179]]}, "structure_after_r2SCAN": {"cell_angstrom": [10.5, 10.5, 29.0], "elements": "O Si O O Si O O O O O O O Si Si O O Si Si O O Si O O O O O O Si Si O Si Si O Si Si Si O Si O O O Si Si O O O O O Si Si O O Si Si O O O O O O Si O O O O Si O O O O Si O O O O Hf O O Hf O O O O O O O Hf O O O O O O Hf O O O O Hf O O O Hf Hf O O Hf Hf O O O O O O O O Hf O Hf O Hf Hf O Hf O Hf O Hf O Hf Hf O Hf O O Hf O Hf Hf O O Hf O Hf O Zr Zr Ga Zr O Zr O O O O O O O Ga O O Zr O O Zr O O", "tags": "11101010001001110000010010011111101100010101111100010010000101001011001012222211221111222121212211221211112221111112122212222121211121212221121111111111111111111111111", "positions_angstrom": [[2.199, 5.416, 10.069], [2.677, 3.754, 15.358], [8.971, 1.826, 12.198], [10.174, 3.996, 5.23], [5.083, 2.519, 11.222], [6.128, 1.006, 5.708], [5.432, 1.587, 9.965], [4.032, 7.667, 8.331], [0.287, 7.834, 7.546], [8.171, 8.088, 7.895], [2.518, 9.327, 12.633], [9.475, 1.37, 5.621], [5.433, 10.312, 6.602], [3.021, 4.129, 9.514], [9.819, 8.233, 9.813], [6.82, 9.063, 16.63], [9.619, 8.668, 8.296], [2.504, 10.096, 6.864], [2.319, 4.42, 5.608], [2.261, 8.677, 6.062], [0.765, 8.012, 6.001], [6.85, 7.052, 9.969], [1.303, 0.606, 6.491], [10.314, 9.224, 5.39], [9.402, 5.556, 17.416], [5.412, 8.695, 6.284], [7.575, 3.194, 5.532], [1.91, 6.681, 11.047], [1.124, 9.636, 13.394], [4.173, 3.785, 10.657], [6.848, 7.328, 11.573], [9.133, 0.898, 10.865], [10.142, 4.08, 9.813], [4.936, 7.294, 7.027], [8.088, 1.516, 15.596], [0.611, 2.922, 10.405], [6.409, 2.52, 7.834], [6.594, 1.3, 8.895], [6.242, 6.45, 7.474], [10.493, 1.448, 10.172], [8.523, 5.543, 8.454], [9.755, 8.252, 11.46], [10.264, 0.127, 6.275], [7.944, 1.058, 9.75], [0.764, 3.317, 11.972], [4.291, 9.524, 10.31], [5.902, 8.515, 12.184], [4.459, 8.657, 17.135], [9.132, 2.937, 5.938], [0.816, 5.0, 5.862], [6.099, 10.469, 8.085], [8.377, 7.568, 12.045], [6.217, 2.586, 6.209], [9.75, 4.507, 8.328], [0.436, 7.011, 11.628], [9.269, 3.171, 7.542], [0.504, 5.069, 7.46], [4.152, 6.164, 6.15], [0.719, 6.55, 5.298], [0.88, 0.73, 13.484], [3.755, 4.588, 6.381], [2.231, 7.982, 10.183], [2.544, 9.824, 8.456], [3.454, 4.271, 7.945], [9.338, 9.908, 11.403], [7.463, 6.754, 8.467], [4.392, 1.413, 12.232], [6.412, 3.124, 11.873], [3.888, 0.28, 6.461], [4.923, 3.544, 5.882], [3.313, 8.726, 9.306], [9.679, 10.195, 7.738], [3.949, 0.141, 19.271], [2.767, 1.96, 20.83], [0.041, 1.952, 21.025], [4.171, 7.202, 21.32], [2.799, 0.203, 22.781], [8.051, 0.204, 22.782], [8.927, 5.408, 15.279], [3.058, 6.519, 12.227], [0.035, 5.449, 21.029], [8.045, 3.703, 22.796], [9.222, 0.23, 19.122], [3.766, 3.766, 19.232], [8.744, 1.905, 17.077], [3.925, 2.71, 15.438], [9.418, 3.699, 21.32], [2.795, 3.701, 22.791], [0.36, 0.197, 22.84], [3.01, 0.36, 17.102], [2.758, 5.446, 20.833], [4.73, 7.248, 14.781], [8.008, 5.446, 20.835], [7.885, 5.347, 18.656], [8.018, 1.962, 20.835], [0.042, 8.947, 21.021], [6.85, 7.125, 18.368], [3.821, 7.196, 19.242], [1.509, 1.951, 22.413], [8.048, 7.2, 22.786], [2.252, 7.433, 17.082], [5.606, 7.206, 22.85], [3.263, 8.366, 15.529], [0.193, 7.297, 17.565], [2.298, 3.872, 16.976], [9.218, 3.639, 19.166], [4.171, 3.703, 21.32], [6.76, 1.955, 22.417], [5.287, 8.951, 21.028], [4.117, -0.355, 14.945], [1.032, 9.233, 18.417], [7.172, 5.204, 16.482], [9.308, 7.355, 19.181], [2.958, 5.131, 14.628], [6.281, 5.953, 12.323], [0.356, 7.2, 22.845], [5.249, 0.16, 16.862], [5.611, 0.203, 22.843], [9.423, 7.198, 21.317], [5.604, 3.703, 22.849], [7.913, 8.97, 18.508], [4.177, 0.205, 21.316], [2.796, 7.2, 22.788], [6.755, 5.452, 22.42], [5.292, 1.956, 21.027], [7.682, 1.916, 18.784], [5.284, 5.454, 21.034], [2.975, 8.953, 18.664], [2.765, 8.95, 20.832], [6.112, 7.094, 16.426], [3.12, 5.488, 18.455], [0.532, 0.898, 16.226], [1.508, 8.947, 22.412], [1.53, 9.293, 14.978], [8.017, 8.95, 20.833], [3.099, 1.928, 18.657], [0.354, 3.698, 22.846], [9.428, 0.199, 21.315], [6.758, 8.952, 22.414], [6.48, 1.53, 15.893], [1.109, 5.534, 18.425], [1.504, 5.447, 22.417], [6.678, 0.187, 18.549], [2.209, 0.92, 15.254], [7.634, 7.196, 14.996], [4.433, 5.79, 13.391], [10.204, 2.663, 13.482], [0.183, 0.375, 17.935], [5.595, 3.644, 16.427], [8.536, 0.118, 14.946], [0.219, 3.799, 17.605], [4.901, 2.033, 17.68], [10.22, 7.017, 15.536], [10.278, 8.75, 13.22], [9.368, 8.891, 17.048], [8.829, 4.774, 13.378], [2.002, 2.878, 9.587], [1.069, 2.023, 18.489], [7.102, 4.275, 13.012], [10.343, 4.028, 15.679], [6.732, 3.67, 18.42], [4.402, 9.913, 12.167], [4.678, 5.429, 17.05], [1.663, 2.778, 14.568], [8.97, 8.678, 15.012], [5.777, 4.427, 14.412], [8.371, 2.745, 14.637]]}, "run_times": ["melt and quench of 2 cells with the learned potential PET-MAD, 64 runs (167 atoms): 3,161 to 8,061 s each on 4 vCPUs (AMD EPYC).", "r²SCAN relaxation, 128 runs (167 atoms): 102 to 1,540 s each on 16 vCPUs (AMD EPYC, Intel Xeon).", "HSE06 single point, 4 runs (167 atoms): 429 to 644 s each on 16 vCPUs (AMD EPYC)."]}